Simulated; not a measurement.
{"property": "XPS core-level shifts at a defect", "host": "Hf₀.₅Zr₀.₅O₂ in hafnia's polar orthorhombic form, with Hf and Zr in alternate (001) planes", "formula": "HfZrO4", "space_group": "Pc", "defect": "La on a site of Zr next to W on a site of Hf", "symbol": "La_Zr–W_Hf(+1)", "charge": 1, "series": ["Core-level shifts of W in Hf₀.₅Zr₀.₅O₂ in hafnia's polar orthorhombic form, with Hf and Zr in alternate (001) planes", "Core-level shifts of the host's atoms around a guest on a site of Zr next to W on a site of Hf in Hf₀.₅Zr₀.₅O₂ in hafnia's polar orthorhombic form, with Hf and Zr in alternate (001) planes"], "method": "Every value is calculated by DFT, and not measured, in the plane-wave PAW program VASP 6.6.1. The cell has 144 sites, on a lattice from r²SCAN in our DFT code, with one mean-value k-point, a cutoff of 410 eV and the PAW files Hf_sv_GW, La, O, W_sv and Zr_sv. The start is the lowest state of this charge in an earlier search of many sites, shapes and spins, in r²SCAN and HSE06. Its relaxation is in the meta-GGA r²SCAN, as a closed shell. That state's bonds, charges and core levels are used to choose at most three atoms, within 5.5 Å of the defect. On that structure, r²SCAN, the screened hybrid HSE06 and the GGA PBEsol give each one's binding energy as the difference of two total energies (ΔSCF), without and with a whole core hole. Its electron leaves the cell, the valence electrons relax, and the atoms and the other core electrons are held. The hole has no spin, and there is no spin–orbit coupling. Such an energy holds a constant of the PAW file, so only its shift is given, from a reference in the same supercell. Our own code aligns each cell with the perfect one by its far atoms' core levels, and takes out the potential of a charged defect's images, as Kumagai and Oba's point charges (Phys. Rev. B 89, 195205) in the crystal's calculated static permittivity. Bader charges are from critic2, with the smooth valence density summed in the whole density's basins, so they can differ from all-electron ones. The warm-ups start from neutral atoms' density, which in a charged cell draws a harmless warning from VASP's mixer (BRMIX).", "definitions": "A positive shift is to a higher binding energy. It's that between two peaks of one sample, with one Fermi level, in the limit of few defects. A defect that moves the Fermi level also moves all the peaks together, which isn't counted. A charged defect's own potential is counted, with no screening by free carriers or by a nearby defect of the other sign. The initial-state part is from the Kohn–Sham core level in the ground state, and the screening part is the rest, which is negative where the electrons screen the hole better than at the reference. The final state is the one that an SCF with a closed shell reached, and there are no satellites, widths or intensities. Few atoms lie beside a dilute defect, so a shift doesn't show that its peak could be seen. A small v is a vacancy.", "lab_check": "This method missed its lab check, whose mark was a mean miss of 25%. On 36 shifts of a host's atom with one or two known bonds changed, r²SCAN's mean miss was 0.63 eV, or 56% of the measured shifts' mean size (59% in HSE06 and 52% in PBEsol). Of the 34 that were measured at 0.3 eV or more, it gave 33 the right sign and 1 almost no shift, but it gave the smaller shift of Si–H in silicon the wrong sign. All are lines of O, C, Si, Ge or As, so no metal's line was checked, and none was measured at a lone defect in a bulk crystal. They are of the same bond at a surface, at an interface or in a film, where its strain, screening and charge differ. Our shift was too large in 13 of the 14 where our defect was charged (mostly O–H), and too small in 15 of the 22 where it was neutral. On 6 shifts between two forms of a guest, mostly in heavily doped or implanted samples, r²SCAN's mean miss was 2.55 eV (89%), with every sign right. Most of that miss is from two shifts in SiO₂ between forms of opposite charge, which it made about 2.5 times too large.", "known_error": "In our tests in r²SCAN, a cell about twice as large moved 35 shifts at 16 charged defects by a mean 0.02 eV (1.5% of their mean size) and at most 0.08, and 12 shifts at 6 neutral ones by a mean 0.04 eV (6%) and at most 0.15, at a deep defect in silicon. A cutoff of 600 eV with harder PAW files for the light elements moved 20 shifts by a mean 0.01 eV (0.7%). Like atoms' core levels in the perfect cells differ by up to 0.04 eV, and mostly by under 0.01, so a shift of under 0.1 eV means little. Searching 61 defects again, with three times the random moves, found a lower state at 7 of their 183 stable charges (4%).", "notes": ["La's own line isn't given, as charge that falls into its 4f shell splits that line."], "lines": [{"line": "W 4f", "atom": "W2", "which": "the defect's own W", "neighbours_in_r²SCAN": "7 O at 1.84 to 2.28 Å", "Bader_charge_in_r²SCAN_e": 3.04, "against": "the line of W_Hf(+2) in the same crystal", "shift_eV": {"r²SCAN": -0.23, "HSE06": -0.24, "PBEsol": -0.22}, "agreement_between_methods": "The three methods agree on the sign. They span 0.02 eV, or 9% of their mean size.", "parts_in_r²SCAN_eV": {"initial_state": -0.26, "screening": 0.03}, "alignment_and_images_included_in_r²SCAN_eV": -0.08, "reference_sites_in_r²SCAN": [{"neighbours": "7 O at 1.84 to 2.19 Å", "Bader_charge_e": 3.06}], "shift_in_r²SCAN_in_a_cell_of_312_sites_eV": -0.23}, {"line": "O 1s", "atom": "O4", "which": "the O whose bonds the defect changes most, or one of several such, which is on or near a site of its own, 1.9 Å from the nearest part of the defect", "neighbours_in_r²SCAN": "1 W at 1.88 Å, 1 Zr at 2.19 Å and 1 La at 2.28 Å", "Bader_charge_in_r²SCAN_e": -1.18, "against": "the line of O on the same kind of site in the perfect crystal", "shift_eV": {"r²SCAN": 0.65, "HSE06": 0.71, "PBEsol": 0.62}, "shift_from_the_mean_line_of_all_its_sites_eV": {"r²SCAN": 0.43, "HSE06": 0.47, "PBEsol": 0.4}, "agreement_between_methods": "The three methods agree on the sign. They span 0.09 eV, or 14% of their mean size.", "parts_in_r²SCAN_eV": {"initial_state": 0.81, "screening": -0.16}, "alignment_and_images_included_in_r²SCAN_eV": 0.19, "reference_sites_in_r²SCAN": [{"share": 0.25, "neighbours": "2 Hf at 2.12 to 2.24 Å and 2 Zr at 2.15 to 2.26 Å", "Bader_charge_e": -1.34, "shift_from_the_mean_eV": 0.21}, {"share": 0.25, "neighbours": "2 Hf at 2.13 to 2.25 Å and 2 Zr at 2.13 to 2.26 Å", "Bader_charge_e": -1.34, "shift_from_the_mean_eV": 0.23}, {"share": 0.25, "neighbours": "2 Hf at 2.04 to 2.13 Å and 1 Zr at 2.17 Å", "Bader_charge_e": -1.32, "shift_from_the_mean_eV": -0.22}, {"is_this_atom's": true, "share": 0.25, "neighbours": "2 Zr at 2.04 to 2.16 Å and 1 Hf at 2.13 Å", "Bader_charge_e": -1.32, "shift_from_the_mean_eV": -0.22}], "shift_in_r²SCAN_in_a_cell_of_312_sites_eV": 0.65}, {"line": "O 1s", "atom": "O3", "which": "of the O at and around the defect, the one with the largest initial-state shift, which is on or near a site of its own, 1.8 Å from the nearest part of the defect", "neighbours_in_r²SCAN": "1 W at 1.84 Å, 1 Hf at 2.36 Å and 1 Zr at 2.39 Å", "Bader_charge_in_r²SCAN_e": -1.14, "against": "the line of O on the same kind of site in the perfect crystal", "shift_eV": {"r²SCAN": 1.11, "HSE06": 1.17, "PBEsol": 1.04}, "shift_from_the_mean_line_of_all_its_sites_eV": {"r²SCAN": 0.89, "HSE06": 0.93, "PBEsol": 0.81}, "agreement_between_methods": "The three methods agree on the sign. They span 0.13 eV, or 12% of their mean size.", "parts_in_r²SCAN_eV": {"initial_state": 1.53, "screening": -0.42}, "alignment_and_images_included_in_r²SCAN_eV": 0.19, "reference_sites_in_r²SCAN": [{"share": 0.25, "neighbours": "2 Hf at 2.12 to 2.24 Å and 2 Zr at 2.15 to 2.26 Å", "Bader_charge_e": -1.34, "shift_from_the_mean_eV": 0.21}, {"share": 0.25, "neighbours": "2 Hf at 2.13 to 2.25 Å and 2 Zr at 2.13 to 2.26 Å", "Bader_charge_e": -1.34, "shift_from_the_mean_eV": 0.23}, {"is_this_atom's": true, "share": 0.25, "neighbours": "2 Hf at 2.04 to 2.13 Å and 1 Zr at 2.17 Å", "Bader_charge_e": -1.32, "shift_from_the_mean_eV": -0.22}, {"share": 0.25, "neighbours": "2 Zr at 2.04 to 2.16 Å and 1 Hf at 2.13 Å", "Bader_charge_e": -1.32, "shift_from_the_mean_eV": -0.22}], "shift_in_r²SCAN_in_a_cell_of_312_sites_eV": 1.11}], "structure_in_r²SCAN": {"shape": "One La lies on a 7-fold site of Zr, with 8 O at 2.28 to 2.87 Å. One W lies on a 7-fold site of Hf, with 7 O at 1.84 to 2.28 Å. Those two atoms are 3.77 Å apart.", "largest_force_eV_per_Å": 0.03, "triplet_above_the_closed_shell_at_this_structure_and_k_point_eV": 3.2, "nearest_and_most_shifted_atoms": {"columns": "atom, x, y and z (Å from the defect's middle), Bader charge (e), and initial-state shift (eV; O 1s, W 4f and Zr 3d) from its own site in the perfect crystal, or for one of the defect's own atoms from its reference", "rows": ["La1 -0.134 1.331 1.329 +2.16 –", "W2 0.134 -1.331 -1.329 +3.04 -0.26", "O3 -0.716 0.190 -1.924 -1.14 +1.53", "O4 0.632 -0.554 0.304 -1.18 +0.81", "O5 1.062 -2.581 -2.494 -1.23 +1.06", "O6 -1.147 -2.279 -0.135 -1.25 +0.73", "O7 1.801 -0.340 -1.935 -1.26 +0.73", "O8 -1.437 -2.229 -2.525 -1.29 +0.45", "O9 1.385 -2.749 -0.059 -1.30 +0.19", "O10 1.278 2.554 2.652 -1.32 -0.15", "O11 -0.898 0.348 3.363 -1.30 -0.14", "O12 -2.123 0.340 0.448 -1.30 -0.08", "O13 -1.389 2.876 -0.077 -1.34 -0.19", "O14 -1.533 2.835 2.642 -1.33 -0.09", "O15 1.468 2.531 -0.074 -1.32 -0.02", "O16 1.723 -0.171 2.929 -1.34 +0.29", "Zr17 2.454 -1.341 1.230 +2.67 +0.23"]}, "references": {"W_Hf(+2)": "One W lies on a 7-fold site of Hf, with 7 O at 1.84 to 2.19 Å."}, "primitive_cell_Å": ["0.0000 5.0511 0.0000", "-0.0077 0.0000 5.0781", "5.2654 0.0000 -0.0080"], "supercell_matrix": [[-2, 1, -1], [1, -2, -1], [-1, -2, 1]], "nearest_image_Å": 12.5}, "run_times": ["r²SCAN relaxation in VASP, with core levels and a triplet's single point, 2 runs (144 atoms): 1,136 to 2,074 s each on 16 vCPUs (AMD EPYC, Intel Xeon).", "r²SCAN relaxation of the perfect cell in VASP, with core levels (144 atoms): 748 s on 16 vCPUs (AMD EPYC).", "r²SCAN single point in VASP, and its Bader charges in critic2, 3 runs (144 atoms): 230 to 316 s each on 16 vCPUs (AMD EPYC).", "r²SCAN single points without a core hole and with each, in VASP, from a semilocal warm-up, 3 runs (144 atoms): 647 to 1,071 s each on 16 vCPUs (AMD EPYC).", "HSE06 single point without a core hole, in VASP, from a semilocal warm-up, 3 runs (144 atoms): 1,276 to 1,476 s each on 16 vCPUs (AMD EPYC, Intel Xeon).", "HSE06 single point with a core hole, in VASP, from a semilocal warm-up, 8 runs (144 atoms): 953 to 1,970 s each on 16 vCPUs (AMD EPYC, Intel Xeon).", "PBEsol single points without a core hole and with each, in VASP, from a semilocal warm-up, 3 runs (144 atoms): 350 to 817 s each on 16 vCPUs (AMD EPYC, Intel Xeon).", "PBEsol single point without a core hole, in VASP, from a semilocal warm-up (144 atoms): 122 s on 16 vCPUs (AMD EPYC).", "r²SCAN relaxation in VASP, with core levels and a triplet's single point, 2 runs (312 atoms): 2,917 to 3,257 s each on 32 vCPUs (AMD EPYC).", "r²SCAN relaxation of the perfect cell in VASP, with core levels (312 atoms): 1,100 s on 32 vCPUs (Intel Xeon).", "r²SCAN single points without a core hole and with each, in VASP, from a semilocal warm-up, 3 runs (312 atoms): 1,256 to 4,276 s each on 32 vCPUs (AMD EPYC, Intel Xeon)."]}